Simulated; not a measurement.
{"formula": "PbBOF3", "space_group": "P2_1/c", "property": "electric field gradients and quadrupole couplings", "method": {"name": "r²SCAN+rVV10", "program": "dft", "known_error": "In our tests on 74 crystals, 83 quadrupole couplings of various elements lay typically 10% from the measured ones, and within 25% four times in five, though small ones can be far off."}, "notes": ["The gradients are for atoms at rest. Vzz is the tensor's principal value of largest size. A coupling is the size of eQVzz/h, for the isotope's tabulated quadrupole moment Q (Stone, IAEA, INDC(NDS)-0833, 2021). A site's number counts its element's sites in the structure's order.", "Spin–orbit coupling is left out, which can move the gradients at and beside Pb. In our tests it moved some heavy elements' by next to nothing, and Bi's in Bi₂Se₃ by over half.", "We haven't compared a gradient at Pb with measurement, so the known error doesn't cover it.", "The remaining notes are on the crystal's structure and ground state.", "The gap of a halide in r²SCAN+rVV10 is typically 25 to 35% too narrow, by our tests.", "With spin–orbit coupling a gap in r²SCAN+rVV10 is usually too narrow, so it needn't be nearer the real one than the gap without."], "caution": "Some of these results are doubtful; see the notes after them.", "values": {"sites": {"Pb": {"Vzz_1e21_V_per_m2": -8.92, "asymmetry": 0.29}, "B": {"Vzz_1e21_V_per_m2": -0.99, "asymmetry": 0.75, "Vzz_axis": "at 30° to its shortest bond (to O)", "isotope": "11B", "quadrupole_coupling_size_MHz": 0.976, "highest_NQR_line_MHz": 0.532}, "O": {"Vzz_1e21_V_per_m2": 8.73, "asymmetry": 0.87, "isotope": "17O", "quadrupole_coupling_size_MHz": 5.4, "highest_NQR_line_MHz": 1.46}, "F1": {"Vzz_1e21_V_per_m2": 13.5, "asymmetry": 0.06}, "F2": {"Vzz_1e21_V_per_m2": -2.88, "asymmetry": 0.55}, "F3": {"Vzz_1e21_V_per_m2": 12.7, "asymmetry": 0.1}}}, "structure": {"cell": {"a": 4.435, "b": 14.472, "c": 4.359, "beta": 91.77}, "sites": [["Pb", "4e", 0.2063, 0.0913, 0.2546], ["B", "4e", 0.2902, 0.708, 0.6833], ["O", "4e", 0.2045, 0.7151, 0.3661], ["F", "4e", 0.1688, 0.6222, 0.791], ["F", "4e", 0.2497, 0.5034, 0.2719], ["F", "4e", 0.3856, 0.1947, 0.7809]], "relaxed_in": "r²SCAN+rVV10", "starting_structure": "a guess, made by putting other elements into another crystal's structure, and relaxing or resizing it with learned potentials"}, "ground_state": {"method": "r²SCAN+rVV10", "program": "dft", "energy_above_hull_meV_per_atom": 0, "magnetic_order": "none"}, "notes_on_the_results": {"notes": ["By Löwdin's projections, B's p orbital along the axis of Vzz holds 0.61 electrons, and the two across it 0.53 each on average. These counts move charge from anions to cations, so they compare only between sites with like neighbours, and to about 0.03 electron. In our tests an imbalance of under 0.2 electron followed the gradient poorly.", "Where the asymmetry is near 1, Vzz's sign and axis say little."]}, "run_times": {"this_property": ["r²SCAN+rVV10 single point with electric field gradients (24 atoms, 140 k-points): 19 s on 16 vCPUs (Intel Xeon).", "r²SCAN+rVV10 single point (24 atoms, 140 k-points): 19 s on 16 vCPUs (Intel Xeon).", "Together these used 10 vCPU-minutes."]}}